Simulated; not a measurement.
{"formula": "Sr2Zn3F10", "space_group": "C2/m", "property": "band gap", "method": {"name": "HSE06, without phonons or spin–orbit coupling, but for the values that name the coupling", "program": "dft"}, "notes": ["HSE06's band edges were sought on its k-mesh, at points where the ground state's bands lie at or near their edges, and where its own levels pointed to a narrower gap. So a place that symmetry doesn't fix is usually taken from those bands, and is only rough.", "Coordinates of k are in the reciprocal axes of the conventional cell."], "structure": {"cell": {"a": 18.15, "b": 5.91, "c": 7.525, "beta": 110.53}, "sites": [["Sr", "4i", 0.1151, 0, 0.7112], ["Sr", "4i", 0.2223, 0, 0.3217], ["Zn", "4g", 0, 0.2377, 0], ["Zn", "4i", 0.3234, 0, 0.9709], ["Zn", "4i", 0.4246, 0, 0.545], ["F", "4e", 0.25, 0.25, 0], ["F", "4h", 0, 0.2632, 0.5], ["F", "4i", 0.0082, 0, 0.1955], ["F", "4i", 0.2584, 0, 0.7018], ["F", "4i", 0.3645, 0, 0.2544], ["F", "4i", 0.4844, 0, 0.8187], ["F", "8j", 0.1158, 0.2255, 0.0454], ["F", "8j", 0.152, 0.2533, 0.4735]], "relaxed_in": "r²SCAN", "starting_structure": "a calculated one from the Alexandria database"}, "values": {"band_gap_eV": 6.8, "gap_type": "indirect, but nearly direct", "valence_top_at": "near k = (0.75, 0.25, −0.25)", "conduction_bottom_at": "Γ", "least_direct_gap_eV": 6.83, "least_direct_gap_at": "Γ", "band_gap_with_spin_orbit_eV": 6.79}, "ground_state": {"method": "r²SCAN", "program": "dft", "energy_above_hull_meV_per_atom": 36, "band_gap_eV": 5.08, "magnetic_order": "none"}, "notes_on_the_results": {"notes": ["The gap with spin–orbit coupling is HSE06's, less the 0.01 eV that the coupling takes from the gap in r²SCAN on this structure."], "on_the_method": {"known_error": "In our tests on 19 halides to which it gave over 6 eV, HSE06 was 2 eV narrower than the measured gap on average."}}, "run_times": {"this_property": ["HSE06 single point with band energies (30 atoms, 16 k-points, bands at 4 k-points): 23 s on 16 vCPUs (AMD EPYC).", "r²SCAN+SOC single point with band energies (30 atoms, 36 k-points, with a search for the band edges over many further k-points): 35 s on 16 vCPUs (AMD EPYC).", "Together these used 15 vCPU-minutes.", "Of these, the runs added for a study of the band edges with spin–orbit coupling (methods run: r²SCAN+SOC) used 9.3 vCPU-minutes.", "A calculation may also rest on runs that weren't added for it."]}}